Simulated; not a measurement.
{"step": "SiBrCl* → SiCl* + Br*", "face": "HfSi(210)", "about": "Part of a network of reactions for the thermal atomic layer deposition of HfSi on itself. The slab was cut from the crystal at rev-vdW-DF2's lattice (a = 6.878, b = 3.778, c = 5.234 Å), and is 6.0 Å thick, with its lowest 42% of atoms held and Si outermost. In rev-vdW-DF2 it had the lowest surface energy of 39 endings of 9 low-index faces that aren't polar, each in its smallest cell, at chemical potentials midway between those of the film's equilibria with its two neighbouring solids. In rev-vdW-DF2's tests of this slab with Cl, CO and an adatom, a finer k-mesh than the energies' moved an energy of adsorption by up to 0.004 eV (0.2%), a wider cell (where the site was the same) by 0.009 eV (0.5%), and more held layers by 0.07 eV (4.1%), where the percentages are of those energies' mean size.", "method": "Plane-wave PAW DFT in our DFT code. rev-vdW-DF2 made the structures and vibrations, from starts that learned potentials proposed, and r²SCAN+rVV10, optB88-vdW and RPBE are single points on those structures. optB88-vdW is close kin to rev-vdW-DF2, so their agreement shows little, and RPBE has no dispersion, so it binds large fragments too weakly. A star marks what is adsorbed. Each fragment is alone in its cell on a clean face, where a film that grows is crowded and rough. Energies are electronic, with no zero-point energy unless they say so. The slab is Hf24Si24, with its lowest 20 atoms held, in a cell of 1.07 nm² by 22.5 Å, with a dipole correction. Its k-mesh is 2×2 shifted for structures and 3×3 for energies, which are extrapolated from a Gaussian smearing of 0.2 eV. Each energy had a search for lower electronic states. rev-vdW-DF2's also tested for a magnet, and the other methods have spin only where it found one. Wavenumbers are with the slab held still, so by the reduced mass the stretch of a bond to one of its atoms is too low, by up to about half where that atom is much the lighter. Reactants and products are each at their lowest found, and apart, from runs that aren't among those timed here. Atoms count as bonded within 1.22 times the sum of their covalent radii plus 0.1 Å, and hollows of different stacking aren't told apart.", "search": "The learned potential PET-MAD began 18 scans and 40 guesses with the bonds half made, and refined the lowest, which it also tried at 24 other places. Another learned potential climbed from 32 copies of the lowest tops. DFT tried 4 of the lowest paths, and a lower one may exist. Moves between sites and conformers are taken to be faster than the step. One calculator jumped between all these structures, which is the likely cause of any warning on its trajectory's energy.", "known_errors": ["Against 15 barriers of small molecules on Ru, Rh, Ir and NiAl, derived from measurements (three are those of functionals that match molecular beams, one of them RPBE), the mean absolute error was 0.41 eV (46% of the mean size) in rev-vdW-DF2, 0.50 (55%) in r²SCAN+rVV10, 0.35 (39%) in optB88-vdW and 0.16 (18%) in RPBE. On average rev-vdW-DF2 put the 7 from the gas 0.56 eV (77%) too low, the 5 splittings on the surface 0.29 eV (31%) too low and the 3 recombinations 0.28 eV (22%) too high. In rev-vdW-DF2, 29 differences between them of over 0.2 eV (0.87 on average) were 58% off, and 86% had the right sign. So rev-vdW-DF2 missed our pass mark (0.2 eV and 25%, with differences under 50% off and 85% right in sign). RPBE met it. Trends between faces are barely tested. No measured case had a halogen, a precursor or a large ligand, or was on Mo or a silicide.", "A random 162 steps were searched again on PET-MAD alone, about three times as hard and from another seed. In rev-vdW-DF2 its top was over 0.1 eV lower (about 14% of a typical barrier) in 24, and that much higher in 11. Only 10 of the lower ones were converged saddles that lead to the products, and those were at most 0.5 eV lower.", "As a test of the program alone, VASP made r²SCAN+rVV10 single points on the same structures for 1099 steps of smaller fragments without spin. Its barriers differed from our DFT code's by a mean 0.004 eV (0.6% of their mean size), and by at most 0.03."], "outcome": "The top is a saddle that was converged on DFT's forces, with a negative curvature along its mode. DFT relaxations from its two sides gave the structures before and after it. Those could stop at 0.05 eV/Å, so either may be a shelf and no true minimum.", "top_above_the_reactants_eV": {"rev-vdW-DF2": 0.1, "r²SCAN+rVV10": 0.16, "optB88-vdW": 0.06, "RPBE": 0.1, "range": "0.10 eV, 95% of their mean size (0.10 eV without RPBE)"}, "reaction_energy_eV": {"rev-vdW-DF2": -0.22, "r²SCAN+rVV10": -0.25, "optB88-vdW": -0.29, "RPBE": -0.35, "range": "0.13 eV, 47% of their mean size (0.07 eV without RPBE)", "signs": "agree"}, "rates": {"about": "By transition-state theory, at kT/h over the highest in free energy of the top and the two sides, with no tunnelling, diffusion or count of equivalent paths. Where two fragments meet, a constant is per site, and is to be multiplied by both coverages. The adsorbate's atoms vibrate harmonically on a rigid slab, with imaginary modes and those under 50 cm⁻¹ raised to that, which understates the entropy of what is loosely bound.", "°C": [200, 300, 400], "forward": {"rev-vdW-DF2_zero_point_change_to_the_top_eV": -0.01, "rev-vdW-DF2_prefactor_over_the_top_at_300_°C_per_s": "4.5e+12", "log10_rate_constant_per_s": {"rev-vdW-DF2": [11.7, 11.9, 12.0], "r²SCAN+rVV10": [11.1, 11.4, 11.6], "optB88-vdW": [12.1, 12.2, 12.3], "RPBE": [11.7, 11.9, 12.0], "range": [1.0, 0.8, 0.7], "range_without_RPBE": [1.0, 0.8, 0.7]}}, "backward": {"rev-vdW-DF2_zero_point_change_to_the_top_eV": -0.01, "rev-vdW-DF2_prefactor_over_the_top_at_300_°C_per_s": "4.6e+12", "log10_rate_constant_per_s": {"rev-vdW-DF2": [9.4, 9.9, 10.4], "r²SCAN+rVV10": [8.5, 9.2, 9.8], "optB88-vdW": [9.0, 9.7, 10.1], "RPBE": [8.0, 8.8, 9.4], "range": [1.4, 1.1, 1.0], "range_without_RPBE": [0.9, 0.7, 0.6]}}}, "in_rev-vdW-DF2": {"apart": {"SiBrCl*": "Cl to 1 Hf; Si to 2 Hf; Br to 1 Hf", "Br*": "Br to 1 Hf", "SiCl*": "Si to 2 Hf and 1 Si; Cl to 1 Hf"}, "along_the_path": {"before": {"eV_against_the_top_on_the_structures_mesh": -0.09, "parting_Si2–Br3_Å": 2.46, "bonded": "Cl to 1 Hf; Si to 2 Hf; Br to 1 Hf"}, "top": {"eV_against_the_top_on_the_structures_mesh": 0.0, "parting_Si2–Br3_Å": 3.17, "bonded": "Cl to 1 Hf; Si to 2 Hf; Br to 1 Hf"}, "after": {"eV_against_the_top_on_the_structures_mesh": -0.32, "parting_Si2–Br3_Å": 4.66, "bonded": "Cl to 1 Hf; Si to 2 Hf and 1 Si; Br to 1 Hf"}}, "at_the_top": {"bonds_to_the_slab_Å": {"Cl1–Hf(s)": [2.59], "Si2–Hf(s)": [2.61, 3.11], "Br3–Hf(s)": [2.6]}, "own_bonds_Å": {"Cl1–Si2": 2.24}, "bader_charge_e": -0.9, "bader_charges_e": {"Cl1": -0.7, "Si2": 0.38, "Br3": -0.58}, "work_function_eV": {"clean": 4.4, "with_it": 4.78}, "d_band_centre_of_the_bonded_atoms_when_clean_eV": 1.4, "largest_move_of_a_slab_atom_Å": 0.26, "wavenumbers_cm-1": "74i 37 55 86 114 160 165 209 363", "structure_Å": "Cl1 0.00 0.00 2.22; Si2 2.04 -0.65 1.58; Br3 2.01 -3.71 2.39; Hf(s) -0.09 0.62 -0.30; Hf(s) 2.90 -0.71 -0.89; Hf(s) 2.27 -3.98 -0.18"}}, "run_times": ["a search for a fragment's poses with the learned potential PET-MAD (51 atoms): 257 s on 16 vCPUs (Intel Xeon).", "a search for a step's saddles with the learned potential PET-MAD (51 atoms): 183 s on 16 vCPUs (AMD EPYC).", "rev-vdW-DF2 search for a saddle and its ends in our DFT code, with the learned potential PET-MAD choosing the steps, 2 runs (51 atoms): 302 to 2,242 s each on 16 vCPUs (AMD EPYC, Intel Xeon).", "rev-vdW-DF2 relaxation of a slab in our DFT code (48 atoms): 69 s on 16 vCPUs (Intel Xeon).", "rev-vdW-DF2 single point on a slab in our DFT code, with a search for lower electronic states, 3 runs (48 to 51 atoms): 25 to 581 s each on 16 vCPUs (Intel Xeon).", "r²SCAN+rVV10 single point on a slab in our DFT code, with a search for lower electronic states, 2 runs (48 to 51 atoms): 90 to 122 s each on 16 vCPUs (AMD EPYC).", "optB88-vdW single point on a slab in our DFT code, with a search for lower electronic states, 2 runs (48 to 51 atoms): 34 to 50 s each on 16 vCPUs (AMD EPYC).", "RPBE single point on a slab in our DFT code, with a search for lower electronic states, 2 runs (48 to 51 atoms): 24 to 35 s each on 16 vCPUs (AMD EPYC).", "searches for saddles and their ends with a learned potential, and not DFT (51 atoms): 20 s on one shared H100.", "rev-vdW-DF2 force constants of an adsorbate by finite differences in our DFT code (51 atoms): 237 s on 16 vCPUs (Intel Xeon)."]}